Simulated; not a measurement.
{"formula": "ErMnSn2", "space_group": "Pbam", "property": "Mössbauer parameters", "of": {"nucleus": "119Sn"}, "method": {"name": "r²SCAN", "program": "our DFT code", "known_error": "In our tests its isomer shifts missed 27 measured ones by 0.12 mm/s on average, and its splittings were typically a quarter off, and too large for tin(II)."}, "notes": ["The parameters are for atoms at rest. Velocities are for the γ ray of 23.87 keV. The splitting has the sign of eQVzz, for the excited level's tabulated quadrupole moment Q of −132 mb (Stone, IAEA, INDC(NDS)-0833, 2021). A site's number counts its element's sites in the structure's order.", "The hyperfine field rests on the calculated magnetic order, leaves out its orbital and dipolar parts, and isn't given as a value. At Sb in Pd₂MnSb it was 15% too large (Phys. Rev. C 13, OSTI 7362589).", "The isomer shift is against CaSnO₃ or SnO₂, from the density at the nucleus by a straight line that is fitted to the measured shifts of 27 sites. How well it ranks similar crystals hasn't been tested. Any hyperfine field from the 4f moments of Er is left out.", "Spin–orbit coupling is left out, which can move the gradients at and beside Sn. In our tests it moved some heavy elements' by next to nothing, and Bi's in Bi₂Se₃ by over half.", "The gradients are those of the magnetic state, whose order, uneven filling of the orbitals or slight distortion can give a site a gradient or an asymmetry that the structure's symmetry forbids.", "Where the asymmetry is near 1, the signs and Vzz's axis say little.", "The remaining notes are on the crystal's structure and ground state.", "Er is calculated as trivalent, with its 4f electrons held in the core, so their moment and levels are left out. Its PAW file is pslibrary's, regenerated with an added f projector that was set by agreement with VASP.", "The ground state's values with spin–orbit coupling are our DFT code's without it, plus the changes that VASP finds in r²SCAN, since our DFT code can't add it with our PAW files that hold 4f electrons in the core.", "r²SCAN can give a metal moments that are too large, or that the real one lacks, and can choose the wrong order."], "caution": "The crystal's structure or ground state is in some doubt; see the notes after the results.", "values": {"sites": {"Sn1": {"isomer_shift_mm_per_s": 1.79, "quadrupole_splitting_mm_per_s": -1.48, "Vzz_1e21_V_per_m2": 17.9, "asymmetry": 0.01, "Vzz_axis": "towards a neighbouring Sn", "contact_hyperfine_field_T": null}, "Sn2": {"isomer_shift_mm_per_s": 1.77, "quadrupole_splitting_mm_per_s": -0.52, "Vzz_1e21_V_per_m2": 5.87, "asymmetry": 0.61, "Vzz_axis": "at 58° to its shortest bond (to Mn)", "contact_hyperfine_field_T": null}, "Sn3": {"isomer_shift_mm_per_s": 2.1, "quadrupole_splitting_mm_per_s": 1.57, "Vzz_1e21_V_per_m2": -18.5, "asymmetry": 0.38, "Vzz_axis": "along c", "contact_hyperfine_field_T": null}, "Sn4": {"isomer_shift_mm_per_s": 2.14, "quadrupole_splitting_mm_per_s": 1.39, "Vzz_1e21_V_per_m2": -14.8, "asymmetry": 0.91, "Vzz_axis": "along c", "contact_hyperfine_field_T": null}, "Sn5": {"isomer_shift_mm_per_s": 1.99, "quadrupole_splitting_mm_per_s": -0.32, "Vzz_1e21_V_per_m2": 3.69, "asymmetry": 0.44, "Vzz_axis": "at 29° to its shortest bond (to Mn)", "contact_hyperfine_field_T": null}}, "mean_isomer_shift_mm_per_s": 1.96}, "structure": {"cell": {"a": 10.526, "b": 11.593, "c": 8.887}, "sites": [["Er", "4g", 0.1645, 0.1799, 0], ["Er", "8i", 0.1699, 0.4522, 0.2466], ["Mn", "4e", 0, 0, 0.2432], ["Mn", "8i", 0.0844, 0.7541, 0.2477], ["Sn", "4g", 0.0406, 0.6192, 0], ["Sn", "4g", 0.1325, 0.9, 0], ["Sn", "4h", 0.0352, 0.6213, 0.5], ["Sn", "4h", 0.1245, 0.905, 0.5], ["Sn", "8i", 0.1688, 0.1805, 0.3387]], "relaxed_in": "r²SCAN", "starting_structure": "a calculated one from the Materials Project"}, "ground_state": {"method": "r²SCAN", "program": "our DFT code", "energy_above_hull_meV_per_atom": 0, "magnetic_order_without_4f_moments": "ferromagnetic", "kind_of_order_is_decided_in_this_method": false}, "notes_on_the_results": {"notes": ["At Sn1 the calculation gives a contact hyperfine field of −5.8 T, counted as positive along the crystal's net spin moment.", "At Sn2 the calculation gives a contact hyperfine field of −2.3 T, counted as positive along the crystal's net spin moment.", "At Sn3 the calculation gives a contact hyperfine field of −1.1 T, counted as positive along the crystal's net spin moment.", "At Sn4 the calculation gives a contact hyperfine field of +13.6 T, counted as positive along the crystal's net spin moment.", "At Sn5 the calculation gives a contact hyperfine field of +14.7 T, counted as positive along the crystal's net spin moment.", "By Löwdin's projections, Sn1's valence shell holds 1.36 s and 3.21 p electrons, of which the p orbital along the axis of Vzz holds 0.88 electrons, and the two across it 1.17 each on average; Sn3's valence shell holds 1.47 s and 2.90 p electrons, of which the p orbital along the axis of Vzz holds 1.15 electrons, and the two across it 0.88 each on average; Sn4's valence shell holds 1.54 s and 2.93 p electrons, of which the p orbital along the axis of Vzz holds 1.14 electrons, and the two across it 0.90 each on average. These counts move charge from anions to cations, so they compare only between sites with like neighbours, and to about 0.03 electron. In our tests such counts followed large changes of a gradient, but not always those of about 10%. In a few test crystals an s electron was worth about +3.6 mm/s of shift, and a p electron −0.4.", "The remaining notes are on the crystal's structure and ground state.", "The magnetic order is undecided, since the lowest states are too close to rank with confidence."]}, "run_times": {"this_property": ["Our DFT code, r²SCAN single point with electric field gradients, 2 runs (48 atoms, spin-polarised): 6.0 min (54 k-points) and 15 min (120 k-points) on 16 vCPUs (Intel Xeon).", "Our DFT code, r²SCAN single point (48 atoms, 128 k-points, spin-polarised): 16 min on 16 vCPUs (Intel Xeon).", "Together these used 9.9 vCPU-hours."]}}